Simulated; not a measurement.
{"formula": "RuGa", "space_group": "Pm-3m", "property": "relaxed structure and ground state", "method": {"name": "r²SCAN-L", "program": "VASP 6.6.1", "in_general": "The crystal is relaxed with density functional theory in VASP, a plane-wave PAW code, using r²SCAN-L, a meta-GGA functional that takes the density's Laplacian in place of the orbitals' kinetic energy, with spin. DFT starts from a learned potential's guess (PET-MAD or PET-OMat) where that lies near the starting structure, and from the starting structure too where the guess goes far. A few collinear magnetic orders are tried wherever a moment survives, and the relaxation keeps the starting symmetry unless such an order lowers it. All this is at 0 K, for perfectly ordered crystals, without zero-point energy, spin–orbit coupling, a Hubbard U or long-range dispersion forces. VASP gives the energies, forces and stresses, and our own optimiser moves the atoms and the cell, with the stress corrected for the finite cutoff. With moments it converges badly in VASP at these settings. In our tests on 16 small magnets a tenth of its runs failed, and only four crystals had a result after four or more hours on 16 CPUs. Four elements that it doesn't take here converged in it to energies that seem too low by over 0.1 eV per atom, and a compound could do the same.", "caveats": ["In our tests this functional took one or more elements, which it isn't run on, to energies that seem too low by over 0.1 eV per atom. A compound could do the same."]}, "structure": {"cell": {"a": 3.018}, "sites": [["Ru", "1a", 0, 0, 0], ["Ga", "1b", 0.5, 0.5, 0.5]], "relaxed_in": "r²SCAN-L", "starting_structure": "a measured one from the Crystallography Open Database", "before_relaxation": {"space_group": "Pm-3m", "cell": {"a": 3.01}, "sites": [["Ru", "1a", 0, 0, 0], ["Ga", "1b", 0.5, 0.5, 0.5]]}}, "values": {"volume_Å3_per_atom": 13.74, "density_g_per_cm3": 10.32, "formation_energy_eV_per_atom": -0.274, "band_gap_eV": 0.0, "magnetic_order": "none"}, "measured": ["Measured at an unlisted temperature: a = 3.010 Å (Monatshefte für Chemie 94, 838, 1963; COD 1523920). The relaxed volume is 0.8% larger."], "notes_on_the_results": {"notes": ["Relaxed RuGa: space group Pm-3m, 2 atoms in the primitive cell, 13.74 Å³ per atom, 10.32 g/cm³", "Neighbours: Ru has 8 Ga at 2.61 Å and 6 Ru at 3.02 Å. Ga has 8 Ru at 2.61 Å and 6 Ga at 3.02 Å.", "Formation energy: −0.274 eV per atom, from hcp Ru (space group P6_3/mmc) and α-Ga (space group Cmce).", "Magnetism: no moments. No lower state came from starting with parallel or opposed spins.", "Band gap (r²SCAN-L): none, so it is a metal. The density of states at the Fermi level, averaged over about 0.1 eV, is 0.97 per eV per atom."]}, "run_times": {"this_calculation": ["VASP, r²SCAN-L single point, 7 runs (light settings): from 20 s (2 atoms, 256 k-points, spin-polarised) to 3.1 min (4 atoms, 1,024 k-points, spin-polarised) on 4 vCPUs, summing to 9.9 min.", "The learned potential PET-OMat, finite-difference Hessian to precondition DFT's relaxation, 2 runs (2 atoms): 7 to 9 s each on 4 vCPUs.", "VASP, r²SCAN-L relaxation, 2 runs (2 atoms): 85 s (4,000 k-points, 3 steps) and 97 s (13×13×13 k-mesh, 2 steps) on 4 vCPUs.", "VASP, r²SCAN-L single point with band energies (2 atoms, 1,458 k-points, bands at 140 k-points): 45 s on 4 vCPUs (Intel Xeon).", "Together these used 56 vCPU-minutes."]}}